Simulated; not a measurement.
{"step": "CH3C(CH2)C(C)CH2* → CH2C(C)C(CH2)CH2* + H*", "face": "Ru(10-15)", "about": "Part of a network of reactions for the thermal atomic layer deposition of Ru on itself. The slab was cut from the crystal at rev-vdW-DF2's lattice (a = 2.711, c = 4.276 Å), and is 7.2 Å thick, with its lowest 50% of atoms held. It has narrow (0001) terraces, between steps of both close-packed sorts. In rev-vdW-DF2's tests of this slab with Cl, CO and an adatom, a finer k-mesh than the energies' moved an energy of adsorption by up to 0.01 eV (0.6%), a wider cell (where the site was the same) by 0.01 eV (0.6%), and more held layers by 0.13 eV (7.0%), where the percentages are of those energies' mean size.", "method": "Plane-wave PAW DFT in our DFT code. rev-vdW-DF2 made the structures and vibrations, from starts that learned potentials proposed, and r²SCAN+rVV10, optB88-vdW and RPBE are single points on those structures. optB88-vdW is close kin to rev-vdW-DF2, so their agreement shows little, and RPBE has no dispersion, so it binds large fragments too weakly. A star marks what is adsorbed. Each fragment is alone in its cell on a clean face, where a film that grows is crowded and rough. Energies are electronic, with no zero-point energy unless they say so. The slab is Ru80, with its lowest 40 atoms held, in a cell of 1.35 nm² by 25 Å, with a dipole correction. Its k-mesh is 2×2 shifted for structures and 3×3 for energies, which are extrapolated from a Gaussian smearing of 0.2 eV. Each energy had a search for lower electronic states. rev-vdW-DF2's also tested for a magnet, and the other methods have spin only where it found one. Wavenumbers are with the slab held still, so by the reduced mass the stretch of a bond to one of its atoms is too low, by up to about half where that atom is much the lighter. Reactants and products are each at their lowest found, and apart, from runs that aren't among those timed here. Atoms count as bonded within 1.22 times the sum of their covalent radii plus 0.1 Å, and hollows of different stacking aren't told apart.", "search": "The learned potential PET-MAD began 18 scans and 40 guesses with the bonds half made, and refined the lowest, which it also tried at 24 other places. Another learned potential climbed from 32 copies of the lowest tops. DFT tried 3 of the lowest paths, and a lower one may exist. Moves between sites and conformers are taken to be faster than the step. One calculator jumped between all these structures, which is the likely cause of any warning on its trajectory's energy.", "known_errors": ["Against 15 barriers of small molecules on Ru, Rh, Ir and NiAl, derived from measurements (three are those of functionals that match molecular beams, one of them RPBE), the mean absolute error was 0.41 eV (46% of the mean size) in rev-vdW-DF2, 0.50 (55%) in r²SCAN+rVV10, 0.35 (39%) in optB88-vdW and 0.16 (18%) in RPBE. On average rev-vdW-DF2 put the 7 from the gas 0.56 eV (77%) too low, the 5 splittings on the surface 0.29 eV (31%) too low and the 3 recombinations 0.28 eV (22%) too high. In rev-vdW-DF2, 29 differences between them of over 0.2 eV (0.87 on average) were 58% off, and 86% had the right sign. So rev-vdW-DF2 missed our pass mark (0.2 eV and 25%, with differences under 50% off and 85% right in sign). RPBE met it. Trends between faces are barely tested. No measured case had a halogen, a precursor or a large ligand, or was on Mo or a silicide.", "A random 162 steps were searched again on PET-MAD alone, about three times as hard and from another seed. In rev-vdW-DF2 its top was over 0.1 eV lower (about 14% of a typical barrier) in 24, and that much higher in 11. Only 10 of the lower ones were converged saddles that lead to the products, and those were at most 0.5 eV lower.", "As a test of the program alone, VASP made r²SCAN+rVV10 single points on the same structures for 1099 steps of smaller fragments without spin. Its barriers differed from our DFT code's by a mean 0.004 eV (0.6% of their mean size), and by at most 0.03."], "outcome": "The top is a saddle that was converged on DFT's forces, with a negative curvature along its mode. DFT relaxations from its two sides gave the structures before and after it. Those could stop at 0.05 eV/Å, so either may be a shelf and no true minimum.", "top_above_the_reactants_eV": {"rev-vdW-DF2": 0.74, "r²SCAN+rVV10": 0.72, "optB88-vdW": 0.87, "RPBE": 0.91, "range": "0.19 eV, 23% of their mean size (0.15 eV without RPBE)"}, "reaction_energy_eV": {"rev-vdW-DF2": -0.06, "r²SCAN+rVV10": -0.15, "optB88-vdW": 0.03, "RPBE": 0.09, "range": "0.24 eV, of values near zero (0.18 eV without RPBE)", "signs": "differ, but only by RPBE's"}, "rates": {"about": "By transition-state theory, at kT/h over the highest in free energy of the top and the two sides, with no tunnelling, diffusion or count of equivalent paths. Where two fragments meet, a constant is per site, and is to be multiplied by both coverages. The adsorbate's atoms vibrate harmonically on a rigid slab, with imaginary modes and those under 50 cm⁻¹ raised to that, which understates the entropy of what is loosely bound.", "°C": [200, 300, 400], "forward": {"rev-vdW-DF2_zero_point_change_to_the_top_eV": -0.15, "rev-vdW-DF2_prefactor_over_the_top_at_300_°C_per_s": "3.6e+12", "log10_rate_constant_per_s": {"rev-vdW-DF2": [6.2, 7.3, 8.1], "r²SCAN+rVV10": [6.4, 7.5, 8.3], "optB88-vdW": [4.9, 6.2, 7.2], "RPBE": [4.4, 5.8, 6.9], "range": [2.0, 1.7, 1.4], "range_without_RPBE": [1.5, 1.3, 1.1]}}, "backward": {"rev-vdW-DF2_zero_point_change_to_the_top_eV": -0.02, "rev-vdW-DF2_prefactor_over_the_top_at_300_°C_per_s": "7.9e+12", "log10_rate_constant_per_s": {"rev-vdW-DF2": [4.6, 6.1, 7.1], "r²SCAN+rVV10": [3.8, 5.4, 6.6], "optB88-vdW": [4.2, 5.7, 6.8], "RPBE": [4.3, 5.8, 6.9], "range": [0.8, 0.7, 0.5], "range_without_RPBE": [0.8, 0.7, 0.5]}}}, "in_rev-vdW-DF2": {"apart": {"CH3C(CH2)C(C)CH2*": "C to 3 Ru; C to 2 Ru; C to 1 Ru (×3)", "CH2C(C)C(CH2)CH2*": "C to 3 Ru; C to 2 Ru; C to 1 Ru (×4)", "H*": "H to 2 Ru"}, "along_the_path": {"before": {"eV_against_the_top_on_the_structures_mesh": -0.75, "parting_C10–H11_Å": 1.1, "bonded": "C to 3 Ru; C to 2 Ru; C to 1 Ru (×3)"}, "top": {"eV_against_the_top_on_the_structures_mesh": 0.0, "parting_C10–H11_Å": 1.55, "bonded": "C to 3 Ru; C to 2 Ru; C to 1 Ru (×4); H to 1 Ru"}, "after": {"eV_against_the_top_on_the_structures_mesh": -0.47, "parting_C10–H11_Å": 2.5, "bonded": "C to 3 Ru; C to 2 Ru; C to 1 Ru (×4); H to 3 Ru"}}, "at_the_top": {"bonds_to_the_slab_Å": {"C1–Ru(s)": [2.04, 2.05, 2.09], "C2–Ru(s)": [2.49, 2.54], "C3–Ru(s)": [2.15], "C6–Ru(s)": [2.07], "C7–Ru(s)": [2.34], "C10–Ru(s)": [2.28], "H11–Ru(s)": [1.74]}, "own_bonds_Å": {"C1–C2": 1.47, "C2–C3": 1.46, "C2–C6": 1.49, "C6–C7": 1.45, "C6–C10": 1.46}, "bader_charge_e": -0.89, "bader_charges_e": {"C1": -0.5, "C2": -0.06, "C3": -0.17, "C6": -0.1, "C7": -0.19, "C10": -0.1}, "work_function_eV": {"clean": 4.87, "with_it": 4.34}, "d_band_centre_of_the_bonded_atoms_when_clean_eV": -1.45, "largest_move_of_a_slab_atom_Å": 0.14, "wavenumbers_cm-1": "931i 113 163 196 277 296 342 352 371 409 420 493 538 563 650 664 699 758 863 879 888 949 970 994 1048 1135 1182 1272 1301 1389 1400 1439 1594 2951 2991 3035 3066 3074 3116", "structure_Å": "C1 0.00 0.00 0.01; C2 0.91 0.21 1.14; C3 1.13 1.57 1.61; H4 1.66 1.71 2.56; H5 0.27 2.24 1.49; C6 1.70 -0.90 1.73; C7 1.48 -2.31 1.46; H8 1.99 -3.00 2.15; H9 0.48 -2.63 1.16; C10 3.06 -0.60 2.18; H11 3.99 -0.32 0.97; H12 3.59 -1.40 2.70; H13 3.27 0.40 2.57; Ru(s) 0.16 1.45 -1.48; Ru(s) 0.46 -1.31 -1.50; Ru(s) -1.93 -0.17 -0.62; Ru(s) 2.43 1.74 -0.10; Ru(s) 2.77 -1.05 -0.04"}}, "run_times": ["a search for a fragment's poses with the learned potential PET-MAD (93 atoms): 1,271 s on 16 vCPUs (Intel Xeon).", "a search for a step's saddles with the learned potential PET-MAD (93 atoms): 973 s on 16 vCPUs (Intel Xeon).", "rev-vdW-DF2 search for a saddle and its ends in our DFT code, with the learned potential PET-MAD choosing the steps (93 atoms): 1,771 s on 16 vCPUs (Intel Xeon).", "rev-vdW-DF2 relaxation of a slab in our DFT code (80 atoms): 45 s on 16 vCPUs (AMD EPYC).", "rev-vdW-DF2 single point on a slab in our DFT code, with a search for lower electronic states, 3 runs (80 to 93 atoms): 31 to 407 s each on 16 vCPUs (AMD EPYC).", "r²SCAN+rVV10 single point on a slab in our DFT code, with a search for lower electronic states, 2 runs (80 to 93 atoms): 170 to 193 s each on 16 vCPUs (AMD EPYC).", "optB88-vdW single point on a slab in our DFT code, with a search for lower electronic states, 2 runs (80 to 93 atoms): 45 to 91 s each on 16 vCPUs (AMD EPYC).", "RPBE single point on a slab in our DFT code, with a search for lower electronic states, 2 runs (80 to 93 atoms): 39 to 56 s each on 16 vCPUs (AMD EPYC).", "searches for saddles and their ends with a learned potential, and not DFT (93 atoms): 28 s on one shared H100.", "rev-vdW-DF2 force constants of an adsorbate by finite differences in our DFT code, 3 runs (93 atoms): 646 to 1,197 s each on 16 vCPUs (AMD EPYC, Intel Xeon)."]}